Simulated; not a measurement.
{"material": "amorphous AlYO₃ on monolayer MoS₂", "family": "amorphous insulators on monolayer channels", "design": {"channel": "MoS2", "host": "Y", "guest": "Al", "share": 0.5, "nitrogen": 0}, "what": "one periodic stack of amorphous AlYO₃ and monolayer MoS₂, with two interfaces", "formula": "Al24Mo12Y24H8O76S24", "method": "A stack is periodic, with one perfect trigonal prismatic sheet of 12 formula units between the two faces of a film of the insulator. The film was melted and quenched alone by the learned potential PET-MAD, with every mass set to 25 u, and four hydrogens on each face, which extra anions balance (two H₂O in an oxide). Restraints kept it within 21 Å, the anions apart, and each hydrogen on an anion near its face. That potential, with D3's dispersion, laid the sheet on the film and set the stack's height. Then r²SCAN+rVV10 relaxed its atoms for up to about eight steps at Γ, and r²SCAN at one other k-point lined up the sheet and the film's middle by the potentials at their atoms. The insulator's edges are medians over 6 cells of the glass alone, which PET-MAD quenched and r²SCAN relaxed. They are from PBE0 with 1/ε∞ of exact exchange, in one snapshot of PET-MAD's zero-point and 300 K vibrations. The sheet is cut from the 2H crystal, as r²SCAN+rVV10 relaxes that. Its edges are the free sheet's in HSE06, each moved as spin–orbit coupling moves r²SCAN's. The code is our DFT code, but for the crystal, the spin–orbit shifts and the glass's ε∞, which are VASP's.", "check_against_measurements": {"summary": "This method failed its check, against 20 barriers for holes by photoemission on MoS₂ and WS₂ of one or more layers. A change of insulator was 1.31 eV off (root mean square), where 0.5 was allowed and predicting no change gives 1.28. The values were 1.0 eV off, and the worst, one each of TiO₂ and ZnO, 2.5 eV. Three changes of channel on silica were 0.95 eV off, against 0.57. Six conduction edges by internal photoemission were from 0.4 eV too low to 1.4 eV too high. These figures are from before hydrogen was tethered to the anions in the melt. The channel's gap, which the barrier for electrons subtracts, is unchecked, as are the density, the permittivity and the bonds.", "properties": {}}, "caveats": ["The barriers rest on the dipoles of the film's faces, which the potential and the assumed amount of hydrogen set, and the standard errors leave that out. The potential feels no long-range field, and nothing keeps a film unpolarised. So a stack's barriers are for the film's middle, between faces whose own can differ by 2 eV. An insulator that is grown on a sheet may meet it quite differently, and its screening of the sheet's gap isn't included.", "A stack has a gap if r²SCAN gives it over 0.3 eV at its one k-point. The others are averaged in, and the mean is unsound if they are the majority.", "By our own rule, a cell is partly crystallised if its cations' strongest Bragg peak is over half a perfect crystal's. Glassy ones have 0.15 to 0.4 of it, and some lie between.", "The hybrid's gaps of these glasses can miss those of real films by about 2 eV either way. Silica's is 9.9 eV against a measured 8.9 (Afanas'ev and Stesmans, 2000).", "The quick quench leaves defects in some films, such as molecules of water, or silicon with under four anions."], "against_photoemission": "This very pair wasn't compared. In the check's Al₂O₃ on monolayer MoS₂, the insulator's conduction edge over the channel's valence edge is 0.31 eV above one group's measured value, and the barrier for holes is 0.61 eV below one group's measured value. In the check's Al₂O₃ on multilayer MoS₂, the barrier for holes is within 0.1 eV of the median of 2 series of measurements (whose values span 0.0 eV). In the check's Al₀.₅₇Hf₀.₄₃O₁.₇₂ on multilayer MoS₂, the barrier for holes is 0.18 eV below one group's measured value. In the check's Al₀.₇₁Hf₀.₂₉O₁.₆₅ on multilayer MoS₂, the barrier for holes is 0.25 eV below one group's measured value. This design may miss by another amount.", "this_stack": {"electron_barrier_ev": 3.214, "hole_barrier_ev": 1.115, "r2scan_gap_at_one_k_point_ev": 1.407}, "mean_of_all_stacks": {"electron_barrier_ev": 3.082, "hole_barrier_ev": 1.247, "percent_with_a_gap": 100.0}, "partly_crystallised": false, "strongest_bragg_peak_of_the_cations": 0.211, "closest_pair_across_without_hydrogen": {"atoms": "S–O", "angstrom": 2.96}, "hydrogens_on_no_anion": 0, "oxygens_with_two_or_more_hydrogens": 1, "quench_ps": 13.8, "structure_from_learned_potential": {"lattice_angstrom": [[11.0, 0.0, 0.0], [-5.5, 9.526, 0.0], [0.0, 0.0, 26.133]], "sites_fractional": [["Mo", 0.1905, 0.6803, 0.0574], ["S", 0.8549, 0.3449, 0.9993], ["S", 0.8559, 0.3467, 0.1181], ["Mo", 0.3577, 0.0128, 0.0605], ["S", 0.0215, 0.6798, 0.9984], ["S", 0.0219, 0.6792, 0.1162], ["Mo", 0.1898, 0.1805, 0.0604], ["S", 0.855, 0.8455, 0.9988], ["S", 0.8553, 0.8452, 0.118], ["Mo", 0.3569, 0.5129, 0.0586], ["S", 0.0231, 0.1794, 0.0001], ["S", 0.0195, 0.1795, 0.1186], ["Mo", 0.5215, 0.8446, 0.0585], ["S", 0.1902, 0.5123, 0.9985], ["S", 0.1913, 0.5157, 0.1169], ["Mo", 0.522, 0.3459, 0.0597], ["S", 0.1929, 0.0147, 0.0021], ["S", 0.1878, 0.0116, 0.1193], ["Mo", 0.6888, 0.6785, 0.0586], ["S", 0.3552, 0.3446, 0.0002], ["S", 0.356, 0.3476, 0.1194], ["Mo", 0.8544, 0.0109, 0.0587], ["S", 0.5224, 0.6788, 0.9991], ["S", 0.5229, 0.6798, 0.1182], ["Mo", 0.688, 0.1787, 0.0591], ["S", 0.3576, 0.8486, 0.9993], ["S", 0.3556, 0.8442, 0.1188], ["Mo", 0.8537, 0.5118, 0.0581], ["S", 0.5214, 0.179, 0.0002], ["S", 0.5237, 0.1803, 0.1196], ["Mo", 0.021, 0.8459, 0.0584], ["S", 0.6867, 0.5107, 0.9994], ["S", 0.6894, 0.5135, 0.1185], ["Mo", 0.023, 0.3474, 0.0586], ["S", 0.6882, 0.0121, 0.9992], ["S", 0.6875, 0.0106, 0.1175], ["Al", 0.6571, 0.8876, 0.4734], ["O", 0.0679, 0.6977, 0.7832], ["O", 0.011, 0.6276, 0.4178], ["Y", 0.9029, 0.885, 0.2692], ["O", 0.042, 0.2925, 0.5095], ["O", 0.6674, 0.0523, 0.3907], ["O", 0.8936, 0.3492, 0.4193], ["O", 0.8213, 0.9644, 0.2133], ["Y", 0.0136, 0.8031, 0.8586], ["Al", 0.7885, 0.991, 0.38], ["O", 0.9658, 0.1275, 0.3941], ["Al", 0.3443, 0.5163, 0.589], ["O", 0.3603, 0.0436, 0.234], ["O", 0.2867, 0.1489, 0.6451], ["O", 0.1759, 0.5488, 0.4628], ["Al", 0.7393, 0.1939, 0.4363], ["O", 0.2492, 0.5969, 0.6033], ["Y", 0.8265, 0.2008, 0.7003], ["O", 0.6689, 0.2179, 0.494], ["Y", 0.6293, 0.3852, 0.5248], ["O", 0.3414, 0.444, 0.5279], ["Al", 0.2117, 0.4198, 0.4844], ["Y", 0.2139, 0.2969, 0.6971], ["Y", 0.6529, 0.9296, 0.6108], ["O", 0.6741, 0.3289, 0.6047], ["O", 0.239, 0.9036, 0.4746], ["O", 0.763, 0.5172, 0.3528], ["Y", 0.4213, 0.4666, 0.8027], ["O", 0.682, 0.1242, 0.2233], ["Y", 0.8485, 0.2611, 0.5559], ["Al", 0.1815, 0.0156, 0.6901], ["Y", 0.8291, 0.5815, 0.754], ["Al", 0.5219, 0.0628, 0.3636], ["O", 0.0588, 0.0694, 0.7056], ["Y", 0.4522, 0.0239, 0.5043], ["O", 0.5884, 0.0761, 0.6867], ["O", 0.2167, 0.3024, 0.4402], ["O", 0.2593, 0.0085, 0.747], ["Y", 0.8348, 0.6955, 0.4187], ["O", 0.2678, 0.1639, 0.3528], ["O", 0.9355, 0.2995, 0.309], ["Al", 0.8048, 0.444, 0.6485], ["O", 0.8337, 0.1298, 0.6192], ["Y", 0.9027, 0.1882, 0.2317], ["O", 0.0742, 0.3834, 0.6992], ["O", 0.7336, 0.8414, 0.4203], ["O", 0.8266, 0.7976, 0.723], ["O", 0.9363, 0.4203, 0.6175], ["O", 0.3653, 0.5309, 0.7258], ["O", 0.0809, 0.0128, 0.8957], ["O", 0.5411, 0.0182, 0.5739], ["Al", 0.0295, 0.2179, 0.3324], ["Y", 0.9539, 0.4854, 0.3462], ["Al", 0.4509, 0.9013, 0.6985], ["Al", 0.6781, 0.6944, 0.5725], ["O", 0.1182, 0.6364, 0.6797], ["Y", 0.265, 0.5191, 0.2758], ["O", 0.669, 0.489, 0.4502], ["O", 0.6139, 0.5403, 0.7605], ["O", 0.0876, 0.6736, 0.2319], ["O", 0.7554, 0.5968, 0.5567], ["Al", 0.615, 0.397, 0.3922], ["O", 0.1975, 0.3712, 0.3433], ["O", 0.4829, 0.4256, 0.3676], ["O", 0.0486, 0.9067, 0.4059], ["O", 0.4863, 0.8683, 0.461], ["O", 0.8251, 0.5909, 0.843], ["Y", 0.2993, 0.1949, 0.2666], ["Al", 0.5432, 0.1361, 0.2505], ["Al", 0.1615, 0.7713, 0.6352], ["O", 0.0779, 0.7303, 0.577], ["O", 0.2675, 0.5401, 0.8261], ["O", 0.5216, 0.0104, 0.301], ["Al", 0.0896, 0.9204, 0.4724], ["Al", 0.1825, 0.9832, 0.361], ["Y", 0.4806, 0.1333, 0.6282], ["O", 0.7777, 0.8134, 0.6216], ["O", 0.0925, 0.4095, 0.2186], ["O", 0.1828, 0.6454, 0.336], ["O", 0.2287, 0.3512, 0.6165], ["Y", 0.6093, 0.5118, 0.2865], ["Al", 0.007, 0.1548, 0.4626], ["Y", 0.2317, 0.2063, 0.5622], ["O", 0.8364, 0.0667, 0.7533], ["Y", 0.2798, 0.8443, 0.2811], ["O", 0.3908, 0.4236, 0.2579], ["O", 0.0665, 0.1484, 0.2748], ["O", 0.7987, 0.3894, 0.7131], ["O", 0.1152, 0.9105, 0.3008], ["O", 0.6732, 0.7318, 0.2851], ["O", 0.6532, 0.8098, 0.5329], ["Al", 0.9923, 0.4935, 0.4601], ["O", 0.5211, 0.5892, 0.6081], ["O", 0.4178, 0.1948, 0.5437], ["O", 0.3306, 0.9061, 0.6523], ["O", 0.2385, 0.9158, 0.8432], ["O", 0.8996, 0.4835, 0.5155], ["O", 0.8475, 0.6456, 0.2428], ["Y", 0.583, 0.6488, 0.6937], ["Al", 0.301, 0.3249, 0.3805], ["O", 0.0801, 0.0639, 0.4983], ["O", 0.5879, 0.2246, 0.3966], ["Y", 0.1976, 0.5848, 0.7502], ["O", 0.8034, 0.0784, 0.4753], ["Y", 0.2262, 0.1079, 0.8254], ["Al", 0.1048, 0.4949, 0.6431], ["O", 0.5378, 0.8129, 0.6782], ["O", 0.3962, 0.3123, 0.8657], ["Al", 0.8871, 0.7841, 0.6615], ["O", 0.9406, 0.7662, 0.4918], ["O", 0.8097, 0.9957, 0.3147], ["O", 0.3524, 0.8144, 0.7534], ["O", 0.5488, 0.2874, 0.2735], ["O", 0.0679, 0.8568, 0.6599], ["O", 0.2789, 0.274, 0.7723], ["O", 0.9995, 0.9385, 0.8042], ["O", 0.3921, 0.7382, 0.2527], ["Y", 0.619, 0.8891, 0.2576], ["Al", 0.9328, 0.6509, 0.5398], ["Y", 0.2538, 0.7512, 0.4199], ["O", 0.3313, 0.9499, 0.37], ["Al", 0.2337, 0.8596, 0.7802], ["O", 0.8072, 0.6002, 0.6643], ["Al", 0.9214, 0.9715, 0.7511], ["H", 0.1005, 0.6888, 0.1952], ["H", 0.0636, 0.4765, 0.2097], ["H", 0.9874, 0.6614, 0.2378], ["H", 0.8204, 0.6276, 0.2072], ["H", 0.737, 0.5335, 0.8599], ["H", 0.1224, 0.042, 0.9289], ["H", 0.2399, 0.5462, 0.8604], ["H", 0.4199, 0.3189, 0.9014]]}, "structure_after_r2scan": {"lattice_angstrom": [[11.0, 0.0, 0.0], [-5.5, 9.526, 0.0], [0.0, 0.0, 26.133]], "sites_fractional": [["Mo", 0.2588, 0.7328, 0.0575], ["S", 0.9242, 0.3987, 0.9975], ["S", 0.9233, 0.3995, 0.1167], ["Mo", 0.4251, 0.0657, 0.0589], ["S", 0.0913, 0.7333, 0.9972], ["S", 0.0909, 0.7331, 0.1159], ["Mo", 0.2575, 0.2329, 0.0582], ["S", 0.9212, 0.8969, 0.9982], ["S", 0.9256, 0.9, 0.118], ["Mo", 0.4241, 0.5662, 0.0586], ["S", 0.0912, 0.232, 0.9978], ["S", 0.0899, 0.2317, 0.1176], ["Mo", 0.5915, 0.8998, 0.0589], ["S", 0.2585, 0.5656, 0.9981], ["S", 0.2565, 0.5656, 0.1178], ["Mo", 0.59, 0.3982, 0.0581], ["S", 0.2607, 0.0677, 0.9993], ["S", 0.2563, 0.0657, 0.1179], ["Mo", 0.7574, 0.7329, 0.059], ["S", 0.4241, 0.3999, 0.9987], ["S", 0.4241, 0.3989, 0.1183], ["Mo", 0.9242, 0.065, 0.0575], ["S", 0.5911, 0.7332, 0.9992], ["S", 0.5907, 0.7327, 0.1191], ["Mo", 0.757, 0.2325, 0.0573], ["S", 0.4262, 0.9003, 0.9987], ["S", 0.4238, 0.8985, 0.1187], ["Mo", 0.9238, 0.5656, 0.0569], ["S", 0.5895, 0.2317, 0.9982], ["S", 0.5915, 0.2326, 0.1183], ["Mo", 0.0902, 0.8999, 0.0572], ["S", 0.7559, 0.5661, 0.9983], ["S", 0.7579, 0.5648, 0.1174], ["Mo", 0.0908, 0.3989, 0.0577], ["S", 0.7567, 0.0647, 0.998], ["S", 0.7603, 0.0686, 0.1172], ["Al", 0.643, 0.8779, 0.4718], ["O", 0.0461, 0.6848, 0.7834], ["O", 0.9957, 0.6146, 0.4176], ["Y", 0.8853, 0.8704, 0.2703], ["O", 0.0255, 0.2768, 0.5112], ["O", 0.6529, 0.043, 0.3896], ["O", 0.8764, 0.3369, 0.4196], ["O", 0.8044, 0.9472, 0.2119], ["Y", 0.9964, 0.7899, 0.8571], ["Al", 0.7719, 0.9803, 0.3782], ["O", 0.9495, 0.1144, 0.393], ["Al", 0.3316, 0.5009, 0.5884], ["O", 0.3425, 0.0294, 0.2339], ["O", 0.2571, 0.1154, 0.6434], ["O", 0.1588, 0.5341, 0.4633], ["Al", 0.7231, 0.1806, 0.4369], ["O", 0.2105, 0.5537, 0.598], ["Y", 0.8012, 0.1875, 0.7007], ["O", 0.6515, 0.2061, 0.4944], ["Y", 0.606, 0.3704, 0.5255], ["O", 0.3275, 0.4274, 0.5274], ["Al", 0.1942, 0.4056, 0.4862], ["Y", 0.1932, 0.2836, 0.6978], ["Y", 0.633, 0.913, 0.6105], ["O", 0.6404, 0.3169, 0.6069], ["O", 0.2207, 0.8879, 0.4739], ["O", 0.7454, 0.5031, 0.3534], ["Y", 0.3973, 0.4535, 0.8036], ["O", 0.6621, 0.1077, 0.2221], ["Y", 0.8285, 0.2461, 0.5552], ["Al", 0.1566, 0.999, 0.6923], ["Y", 0.8043, 0.5674, 0.7555], ["Al", 0.5044, 0.0491, 0.3637], ["O", 0.0375, 0.0562, 0.7076], ["Y", 0.4348, 0.0104, 0.5035], ["O", 0.5648, 0.0628, 0.6883], ["O", 0.1947, 0.2879, 0.4403], ["O", 0.2398, 0.994, 0.7479], ["Y", 0.8161, 0.6809, 0.4187], ["O", 0.2493, 0.1483, 0.3544], ["O", 0.9273, 0.292, 0.3087], ["Al", 0.7733, 0.4297, 0.6496], ["O", 0.8096, 0.117, 0.6197], ["Y", 0.8829, 0.17, 0.2345], ["O", 0.0508, 0.3663, 0.6962], ["O", 0.7173, 0.8305, 0.4184], ["O", 0.8033, 0.7871, 0.7247], ["O", 0.9037, 0.4059, 0.618], ["O", 0.3412, 0.5165, 0.727], ["O", 0.0794, 0.9947, 0.9005], ["O", 0.5244, 0.0045, 0.573], ["Al", 0.0182, 0.208, 0.3331], ["Y", 0.9392, 0.475, 0.3471], ["Al", 0.4321, 0.886, 0.6994], ["Al", 0.6682, 0.6891, 0.5714], ["O", 0.0995, 0.6211, 0.6788], ["Y", 0.2435, 0.5026, 0.2745], ["O", 0.6516, 0.4753, 0.4508], ["O", 0.5911, 0.5287, 0.7627], ["O", 0.0679, 0.6521, 0.2329], ["O", 0.7364, 0.582, 0.5576], ["Al", 0.5981, 0.3824, 0.3932], ["O", 0.1865, 0.3585, 0.3426], ["O", 0.4658, 0.4106, 0.3681], ["O", 0.0288, 0.8904, 0.4056], ["O", 0.4714, 0.8572, 0.4594], ["O", 0.8052, 0.5818, 0.8448], ["Y", 0.2833, 0.1815, 0.2686], ["Al", 0.5247, 0.1199, 0.2508], ["Al", 0.1386, 0.7598, 0.6371], ["O", 0.056, 0.7222, 0.579], ["O", 0.2353, 0.5173, 0.8259], ["O", 0.5033, 0.9939, 0.301], ["Al", 0.0707, 0.9042, 0.4721], ["Al", 0.1645, 0.9672, 0.3616], ["Y", 0.4561, 0.113, 0.6277], ["O", 0.7717, 0.8101, 0.6196], ["O", 0.0758, 0.3864, 0.2146], ["O", 0.1686, 0.6311, 0.3356], ["O", 0.2507, 0.34, 0.62], ["Y", 0.5911, 0.4974, 0.2881], ["Al", 0.994, 0.1435, 0.4619], ["Y", 0.2141, 0.1859, 0.5632], ["O", 0.8159, 0.058, 0.755], ["Y", 0.2617, 0.8285, 0.2823], ["O", 0.3736, 0.409, 0.2578], ["O", 0.0493, 0.1322, 0.2759], ["O", 0.7771, 0.3789, 0.7143], ["O", 0.097, 0.8944, 0.3012], ["O", 0.6555, 0.7184, 0.2857], ["O", 0.643, 0.8024, 0.531], ["Al", 0.976, 0.4813, 0.4605], ["O", 0.5093, 0.5978, 0.6071], ["O", 0.3973, 0.1754, 0.5429], ["O", 0.3123, 0.8844, 0.652], ["O", 0.2213, 0.9011, 0.8428], ["O", 0.8839, 0.4709, 0.5161], ["O", 0.8295, 0.6333, 0.244], ["Y", 0.5598, 0.6328, 0.6946], ["Al", 0.2847, 0.3103, 0.3819], ["O", 0.0619, 0.048, 0.4975], ["O", 0.5663, 0.2088, 0.3974], ["Y", 0.1722, 0.5663, 0.7495], ["O", 0.7874, 0.0687, 0.4742], ["Y", 0.21, 0.0948, 0.8251], ["Al", 0.0739, 0.4786, 0.6415], ["O", 0.5249, 0.8033, 0.6802], ["O", 0.3696, 0.2993, 0.8671], ["Al", 0.8644, 0.7712, 0.6637], ["O", 0.9216, 0.75, 0.4917], ["O", 0.789, 0.985, 0.3124], ["O", 0.3304, 0.796, 0.7534], ["O", 0.5321, 0.272, 0.2744], ["O", 0.0431, 0.8345, 0.6664], ["O", 0.2654, 0.2602, 0.7716], ["O", 0.9804, 0.9332, 0.8067], ["O", 0.3717, 0.7216, 0.2511], ["Y", 0.5989, 0.8707, 0.2566], ["Al", 0.9136, 0.6363, 0.5405], ["Y", 0.24, 0.7366, 0.4204], ["O", 0.3133, 0.9343, 0.3693], ["Al", 0.2146, 0.8441, 0.7801], ["O", 0.7745, 0.5859, 0.6665], ["Al", 0.8988, 0.961, 0.7528], ["H", 0.0866, 0.6742, 0.1967], ["H", 0.0482, 0.4534, 0.2042], ["H", 0.971, 0.6434, 0.2384], ["H", 0.8014, 0.6156, 0.2085], ["H", 0.7157, 0.528, 0.8611], ["H", 0.1479, 0.0132, 0.9269], ["H", 0.1998, 0.5163, 0.8595], ["H", 0.3879, 0.3084, 0.9032]]}, "definitions": "The barrier for holes is the channel's valence edge less the insulator's, and that for electrons is the insulator's conduction edge less the channel's. By our own rule, the glass's valence edge passes over one filled level for every 20 anions, which in oxides usually puts it 0.2 to 0.7 eV under the highest, and with nitrogen can put it further. Its conduction edge passes over up to as many empty levels that are spread over fewer than ten atoms.", "run_times": ["r²SCAN and HSE06 on the channel in our DFT code, 2 runs (3 to 12 atoms): 8 to 30 s each on 16 vCPUs (AMD EPYC, Intel Xeon).", "melt, quench and vibrations of the glass with PET-MAD, 6 runs (110 atoms): 1,494 to 2,301 s each on 4 vCPUs (AMD EPYC).", "r²SCAN relaxation of the glass in our DFT code, 6 runs (110 atoms): 90 to 662 s each on 16 vCPUs (AMD EPYC, Intel Xeon).", "levels of the glass in our DFT code, once with HSE06 and twice with dielectric-dependent PBE0, 6 runs (110 atoms): 173 to 328 s each on 16 vCPUs (AMD EPYC, Intel Xeon).", "melt and quench of the film with PET-MAD, 16 runs (132 atoms): 1,125 to 2,177 s each on 4 vCPUs (AMD EPYC, Intel Xeon).", "relaxation of the sheet on the film with PET-MAD and D3, 16 runs (168 atoms): 234 to 1,370 s each on 4 vCPUs (AMD EPYC, Intel Xeon).", "r²SCAN+rVV10 relaxation of the stack in our DFT code, 16 runs (168 atoms): 54 to 119 s each on 16 vCPUs (AMD EPYC)."]}